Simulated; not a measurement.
{"formula": "Cs5As2Br12", "space_group": "R-3m", "property": "phonon spectrum", "method": {"name": "harmonic phonons by finite displacements in r²SCAN+rVV10", "program": "The DFT code for the forces and phonopy 4.13 for the interpolation, with our own scripts for the force constants and sums", "known_error": "In our tests on crystals that r²SCAN makes metals without moments, the entropy at 298 K was typically 2% from the measured one and at worst 13% too low (13 crystals), the highest optical frequency at Γ, without any longitudinal shift, typically 4% and at worst 14% (14), and the zone's boundary wasn't tested."}, "notes": ["The force constants are from frozen waves at 4 distinct wavevectors, on a superlattice that is at least 15 Å across. The softest waves were calculated again with more k-points.", "The electrons are smeared by 0.15 eV, which weakens any anomaly that comes from the Fermi surface.", "The sums over the modes are given whether or not the crystal survives to each temperature, and leave out anharmonicity, thermal expansion and the electrons' part.", "The k-points can move a metal's low modes far: in our tests a denser mesh raised one by half in one metal, and made a large imaginary one real in another.", "An instability that the Fermi surface causes between the calculated wavevectors could be missed, as could a weak one to a uniform strain.", "The Debye temperature is that of a Debye spectrum with the same mean frequency, and can lie far from the usual one, which rests on the sound waves.", "The dispersion's lines are in the reciprocal axes of the conventional cell, and run from Γ up to the wave that doubles the primitive cell. A point with * is interpolated, which is least sure for the lowest branches, and can make a real mode imaginary.", "Wavevectors q are in the reciprocal axes of the conventional cell."], "caution": "Some of these results are doubtful; see the notes after them.", "structure": {"cell": {"a": 7.571, "c": 44.367}, "sites": [["Cs", "3a", 0, 0, 0], ["Cs", "6c", 0, 0, 0.2015], ["Cs", "6c", 0, 0, 0.4012], ["As", "6c", 0, 0, 0.0979], ["Br", "18h", 0.1602, 0.8398, 0.1311], ["Br", "18h", 0.1665, 0.8335, 0.7296]], "relaxed_in": "r²SCAN+rVV10", "starting_structure": "a calculated one from the Alexandria database"}, "values": {"has_imaginary_modes": false, "highest_frequency_cm-1": 218, "optical_frequencies_at_gamma_cm-1": [21, 21, 30, 30, 37, 42, 45, 48, 48, 48, 48, 52, 53, 56, 56, 58, 58, 59, 59, 60, 65, 66, 66, 72, 72, 73, 85, 85, 87, 87, 93, 93, 94, 94, 100, 100, 101, 101, 106, 108, 111, 112, 131, 131, 133, 133, 144, 158, 174, 174, 185, 185, 191, 218], "frequencies_at_zone_boundary_cm-1": {"q = (0, 0, 3/2)": [9, 9, 15, 15, 21, 32, 32, 32, 42, 45, 47, 47, 48, 48, 50, 55, 57, 57, 57, 57, 57, 62, 62, 63, 63, 64, 72, 73, 74, 85, 85, 88, 88, 93, 93, 94, 94, 100, 100, 101, 101, 108, 109, 109, 113, 131, 131, 133, 133, 149, 150, 174, 174, 185, 185, 198, 213], "q = (1/2, 0, 1/2)": [23, 24, 26, 33, 33, 35, 39, 39, 42, 42, 50, 50, 51, 52, 54, 54, 55, 56, 56, 57, 57, 59, 60, 64, 66, 69, 72, 76, 76, 84, 86, 89, 90, 93, 94, 95, 98, 100, 100, 101, 102, 102, 103, 108, 109, 124, 127, 132, 132, 141, 144, 171, 173, 180, 182, 191, 213], "q = (0, 1/2, 1)": [24, 26, 27, 32, 34, 36, 39, 39, 39, 41, 50, 50, 52, 52, 53, 54, 55, 55, 56, 56, 57, 58, 62, 63, 66, 71, 71, 75, 76, 84, 86, 88, 91, 93, 94, 95, 97, 99, 101, 101, 102, 103, 105, 107, 109, 125, 126, 131, 133, 141, 144, 173, 173, 180, 180, 193, 211]}, "dispersion_cm-1": {"(ζ, 0, 0)": {"ζ = 0": [0, 0, 0, 21, 21, 30, 30, 37, 42, 45, 48, 48, 48, 48, 52, 53, 56, 56, 58, 58, 59, 59, 60, 65, 66, 66, 72, 72, 73, 85, 85, 87, 87, 93, 93, 95, 95, 100, 100, 101, 101, 106, 108, 111, 112, 131, 131, 133, 133, 144, 158, 174, 174, 185, 185, 191, 218], "ζ = 3/4*": [16, 17, 24, 25, 32, 32, 35, 38, 42, 44, 47, 49, 50, 50, 50, 51, 53, 56, 56, 57, 58, 61, 62, 63, 67, 69, 71, 74, 74, 85, 87, 87, 89, 93, 94, 94, 95, 100, 100, 101, 101, 106, 106, 109, 111, 131, 132, 132, 133, 140, 144, 173, 183, 183, 184, 195, 207], "ζ = 3/2": [24, 26, 27, 32, 34, 36, 39, 39, 39, 41, 50, 50, 52, 52, 53, 54, 55, 55, 56, 56, 57, 58, 62, 63, 66, 71, 71, 75, 76, 84, 86, 88, 91, 93, 94, 95, 97, 99, 101, 101, 102, 103, 105, 107, 109, 125, 126, 131, 133, 141, 144, 173, 173, 180, 180, 193, 211]}, "(ζ, ζ, 0)": {"ζ = 0": [0, 0, 0, 21, 21, 30, 30, 37, 42, 45, 48, 48, 48, 48, 52, 53, 56, 56, 58, 58, 59, 59, 60, 65, 66, 66, 72, 72, 73, 85, 85, 87, 87, 93, 93, 95, 95, 100, 100, 101, 101, 106, 108, 111, 112, 131, 131, 133, 133, 144, 158, 174, 174, 185, 185, 191, 218], "ζ = 1/3*": [25, 27, 29, 35, 36, 39, 39, 40, 41, 43, 46, 47, 48, 49, 54, 54, 56, 56, 56, 59, 59, 60, 65, 65, 66, 68, 69, 76, 76, 86, 86, 89, 89, 93, 95, 98, 98, 100, 100, 100, 102, 102, 103, 108, 109, 123, 124, 131, 133, 140, 140, 173, 175, 183, 189, 189, 202], "ζ = 1/2": [24, 26, 27, 32, 34, 36, 39, 39, 39, 41, 50, 50, 52, 52, 53, 54, 55, 55, 56, 56, 57, 58, 62, 63, 66, 71, 71, 75, 76, 84, 86, 88, 91, 93, 94, 95, 97, 99, 101, 101, 102, 103, 105, 107, 109, 125, 126, 131, 133, 141, 144, 173, 173, 180, 180, 193, 211]}, "(0, 0, ζ)": {"ζ = 0": [0, 0, 0, 21, 21, 30, 30, 37, 42, 45, 48, 48, 48, 48, 52, 53, 56, 56, 58, 58, 59, 59, 60, 65, 66, 66, 72, 72, 73, 85, 85, 87, 87, 93, 93, 95, 95, 100, 100, 101, 101, 106, 108, 111, 112, 131, 131, 133, 133, 144, 158, 174, 174, 185, 185, 191, 218], "ζ = 3/4*": [6, 6, 13, 18, 18, 31, 31, 35, 42, 45, 47, 47, 48, 48, 51, 54, 57, 57, 58, 58, 59, 60, 60, 65, 65, 65, 72, 73, 73, 85, 85, 87, 87, 93, 93, 95, 95, 100, 100, 101, 101, 107, 108, 110, 112, 131, 131, 133, 133, 145, 155, 174, 174, 185, 185, 195, 216], "ζ = 3/2": [9, 9, 15, 15, 21, 32, 32, 32, 42, 45, 47, 47, 48, 48, 50, 55, 57, 57, 57, 57, 57, 62, 62, 63, 63, 64, 72, 73, 74, 85, 85, 88, 88, 93, 93, 94, 94, 100, 100, 101, 101, 108, 109, 109, 113, 131, 131, 133, 133, 149, 150, 174, 174, 185, 185, 198, 213]}}, "density_of_states": {"bin_width_cm-1": 20, "percent_of_modes": [2, 12, 24, 13, 16, 12, 8, 3, 3, 5, 2]}, "mean_frequency_cm-1": 86, "mean_frequency_by_element_cm-1": {"Cs": 53, "As": 156, "Br": 89}, "debye_temperature_of_the_mean_frequency_K": 166, "widest_gap_cm-1": 13, "branch_groups": [{"branches": 29, "range_cm-1": [0, 76], "kinetic_energy_percent": {"Br": 49, "Cs": 47}}, {"branches": 16, "range_cm-1": [84, 113], "kinetic_energy_percent": {"Br": 92}}, {"branches": 6, "range_cm-1": [123, 158], "kinetic_energy_percent": {"Br": 92}}, {"branches": 6, "range_cm-1": [171, 218], "kinetic_energy_percent": {"As": 74, "Br": 25}}], "zero_point_energy_meV_per_atom": 16.1, "vibrational_free_energy_meV_per_atom": {"50 K": 14, "100 K": 4, "200 K": -31, "298 K": -78, "600 K": -267, "1000 K": -578}, "vibrational_entropy_J_per_K_mol_atoms": {"50 K": 12.1, "100 K": 25.2, "200 K": 41.1, "298 K": 50.8, "600 K": 68.0, "1000 K": 80.8}, "isochoric_heat_capacity_J_per_K_mol_atoms": {"50 K": 15.6, "100 K": 21.5, "200 K": 24.0, "298 K": 24.5, "600 K": 24.8, "1000 K": 24.9}, "isochoric_specific_heat_at_298_K_J_per_g_K": 0.262, "mean_on_site_force_constant_N_per_m": {"Cs": 25, "As": 121, "Br": 44}, "rms_displacement_along_one_axis_at_298_K_Å": {"Cs": 0.187, "As": 0.145, "Br": 0.172}, "rms_displacement_along_one_axis_at_0_K_Å": {"Cs": 0.053, "As": 0.046, "Br": 0.055}, "rms_displacement_by_axis_at_298_K_Å": {"Cs": {"c": 0.179, "perpendicular to c": 0.191}, "As": {"c": 0.15, "perpendicular to c": 0.143}, "Br": {"c": 0.176, "perpendicular to c": 0.169}}}, "ground_state": {"method": "r²SCAN+rVV10", "program": "dft", "energy_above_hull_meV_per_atom": 50, "magnetic_order": "none"}, "notes_on_the_results": {"notes": ["The zone's boundary is listed only where a wave doubles the cell. The softest mode there has 58% of its kinetic energy on Br and 33% on Cs, and moves the atoms mostly perpendicular to c.", "It's calculated as a metal, without LO–TO splitting, so if the real crystal has a gap, the top of each band of modes may be too low.", "The remaining notes are on the crystal's structure and ground state.", "The crystal's relaxation began in space group C2/m with 19 atoms in the primitive cell, and ended within 0.03 Å of the higher symmetry of space group R-3m.", "In our runs, under 1% of the halogen-rich crystals that began from a measured structure were metals without moments. So the real crystal may distort, split its valences or take moments, and have a gap, though HSE06 seldom opened one in such a metal's own structure."]}, "run_times": {"this_property": ["r²SCAN+rVV10 single point, 88 runs: from 18 s (19 atoms, 128 k-points) to 5.9 min (38 atoms, 128 k-points) on 16 vCPUs, summing to 3.5 h.", "phonopy, phonon spectrum and thermal properties from given force constants (19 atoms): 5 s on 4 vCPUs (AMD EPYC).", "phonopy, phonon density of states from given force constants (19 atoms): 1 s on 4 vCPUs (AMD EPYC).", "phonopy, phonon dispersion from given force constants (19 atoms): 2 s on 4 vCPUs (AMD EPYC).", "Together these used 55 vCPU-hours."]}}